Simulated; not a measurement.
{"formula": "NiCu2Zn5", "space_group": "I4/mmm", "property": "Bader charges", "method": {"name": "r²SCAN, with Bader's analysis of the density", "program": "our DFT code", "known_error": "In our tests on over 100 crystals, our DFT code's and VASP's mean charges of an element differed by 0.01 e in the median, and by about 0.3 e at most, in perchlorates, where our DFT code's match a calculation with all the electrons."}, "notes": ["A Bader charge is not an oxidation state: in a salt it's usually smaller, and in an alloy it also counts how the atoms share the space.", "Our own script averages the atoms' charges, and gives any maximum of the density on a bond between two like atoms of a non-metal or metalloid to those atoms.", "Electrons between the atoms, as in an electride, count as an atom's unless the density has a maximum there."], "values": {"mean_charges_e": {"Ni": -0.31, "Cu": -0.15, "Zn": 0.12}, "mean_basin_volumes_Å3": {"Ni": 13.1, "Cu": 12.5, "Zn": 12.4}}, "structure": {"cell": {"a": 3.759, "c": 14.16}, "sites": [["Ni", "2a", 0, 0, 0], ["Cu", "4e", 0, 0, 0.2481], ["Zn", "2b", 0, 0, 0.5], ["Zn", "8g", 0, 0.5, 0.1263]], "relaxed_in": "r²SCAN", "starting_structure": "a calculated one from the Alexandria database"}, "ground_state": {"method": "r²SCAN", "program": "our DFT code", "energy_above_hull_meV_per_atom": 28, "magnetic_order": "none"}, "run_times": {"this_property": ["Our DFT code, r²SCAN single point with Bader charges (8 atoms, 1,125 k-points): 28 s on 4 vCPUs (AMD EPYC)."]}}